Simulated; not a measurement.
{"formula": "ThRuH3", "space_group": "Cmcm", "property": "orbital make-up of the electronic states", "method": {"name": "r²SCAN, with Löwdin's projections of the states", "program": "our DFT code", "known_error": "In our tests on 61 crystals, our DFT code and VASP agreed within 0.05 eV on a centre and 1 point on a share nine times in ten, but another choice of orbitals often changes a share by 10 to 60% of itself, and typically moves a centre by 0.1 eV, or by 0.3 for an early metal's d and 0.7 for a metal's p."}, "notes": ["Our DFT code projects the states on free atoms' orbitals, made orthogonal by Löwdin's method, and our own script averages over energy, so counts and shares are approximate.", "A shell's centre is the mean energy of the middle 80% of its filled states, over all its element's atoms, and its marks are the means around their 10% and 90% points. Its count includes its share of the bonds, so a formally empty shell has one too.", "Energies are from the Fermi level, and states are counted down to −12 eV, or −17 for Th 6d. A shell may have gaps between its marks, so its centre is a mean and needn't be a level. Weight in a distant band can pull a mark far out, and the centre too.", "Densities of states are of both spins, and are converged to about 5%, except beside narrow peaks and in dips. Those at the Fermi level are averaged over about 0.1 eV, so beside a steep edge they take in its tail.", "The rest of the states lies in shells that aren't named, such as most elements' outer s, or in no orbital, as between the atoms. Most metals' empty p shells aren't projected on, so their neighbours' counts and shares take in part of that weight.", "The d shell of Th is wide enough to take in part of the neighbours' states, so its weight in the filled states and at the Fermi level can be too high.", "The f shell of Th is empty in the free atom, so its count is mixed in from other states, and its weight in the filled states and at the Fermi level depends much on the projection.", "These states are calculated without spin–orbit coupling, which would split Th 5f and Th 6d."], "values": {"filled_shells": {"Th 6d": {"electrons_per_atom": 2.5, "centre_eV": -4.05, "lower_mark_eV": -7.0, "upper_mark_eV": -1.3}, "Th 5f": {"electrons_per_atom": 0.6, "centre_eV": -2.71, "lower_mark_eV": -6.2, "upper_mark_eV": -0.9}, "Ru 4d": {"electrons_per_atom": 7.3, "centre_eV": -2.62, "lower_mark_eV": -5.9, "upper_mark_eV": -1.3}, "H 1s": {"electrons_per_atom": 1.0, "centre_eV": -6.15, "lower_mark_eV": -7.5, "upper_mark_eV": -2.9}}, "states_at_the_fermi_level_per_eV_per_atom": 0.14, "mean_states_per_eV_per_atom_in_ranges_from_the_fermi_level": {"−1.5 to 0 eV": 0.24, "−0.3 to 0 eV": 0.12, "0 to 0.3 eV": 0.22, "0 to 1.5 eV": 0.47}, "shares_at_the_fermi_level_percent": {"Ru 4d": 41, "Th 6d": 35, "Th 5f": 10, "H 1s": 7, "the rest": 6}, "states_at_the_fermi_level_per_eV_per_atom_of_its_element": {"Th 6d": 0.24, "Th 5f": 0.072, "Ru 4d": 0.28, "H 1s": 0.016}}, "structure": {"cell": {"a": 3.971, "b": 11.641, "c": 4.814}, "sites": [["Th", "4c", 0, 0.1254, 0.25], ["Ru", "4c", 0, 0.4153, 0.25], ["H", "4c", 0, 0.9144, 0.25], ["H", "8f", 0, 0.3116, 0.5017]], "relaxed_in": "r²SCAN", "starting_structure": "a calculated one from the Alexandria database"}, "ground_state": {"method": "r²SCAN", "program": "our DFT code", "energy_above_hull_meV_per_atom": 0, "magnetic_order": "none"}, "notes_on_the_results": {"notes": ["Within 1.5 eV of the Fermi level the density of states, per eV and atom and averaged over about 0.1 eV, is highest (0.88) at the upper end of that range. Within 1.5 eV of the Fermi level it is lowest (0.11) at −0.40 eV."]}, "run_times": {"this_property": ["Our DFT code, r²SCAN single point with density of states (10 atoms, 800 k-points, 4,536-point k-mesh for the density of states): 29 s on 16 vCPUs (Intel Xeon)."]}}